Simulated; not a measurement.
{"formula": "PtIn6Bi2", "space_group": "P-62m", "property": "electric field gradients and quadrupole couplings", "method": {"name": "r²SCAN+rVV10", "program": "dft", "known_error": "These runs use's own PAW data, which differ from the ground state's."}, "notes": ["Spin–orbit coupling is left out, which can move the gradients at and beside Pt, In and Bi. In our tests it moved some heavy elements' by next to nothing, and Bi's in Bi₂Se₃ by over half.", "At Pt, In1 and In2, a coarser mesh of k-points may change the gradient by up to a quarter, or by 0.04 × 10²¹ V/m² where it is small.", "We haven't compared a gradient at Pt with measurement, so the known error doesn't cover it."], "values": {"sites": {"Pt": {"Vzz_1e21_V_per_m2": 3.12, "asymmetry": 0.0}, "In1": {"Vzz_1e21_V_per_m2": -10.3, "asymmetry": 0.42, "isotope": "115In", "quadrupole_coupling_size_MHz": 192, "highest_NQR_line_MHz": 31.6}, "In2": {"Vzz_1e21_V_per_m2": 6.85, "asymmetry": 0.72, "isotope": "115In", "quadrupole_coupling_size_MHz": 128, "highest_NQR_line_MHz": 20.4}, "Bi": {"Vzz_1e21_V_per_m2": -14.1, "asymmetry": 0.0, "Vzz_axis": "along c", "isotope": "209Bi", "quadrupole_coupling_size_MHz": 144, "highest_NQR_line_MHz": 24.0}}}, "structure": {"cell": {"a": 7.959, "c": 4.278}, "sites": [["Pt", "1a", 0, 0, 0], ["In", "3f", 0.3621, 0, 0], ["In", "3g", 0.766, 0, 0.5], ["Bi", "2d", "1/3", "2/3", 0.5]], "relaxed_in": "r²SCAN+rVV10", "starting_structure": "a calculated one from the Alexandria database"}, "ground_state": {"method": "r²SCAN+rVV10", "program": "dft", "energy_above_hull_meV_per_atom": 73, "magnetic_order": "none"}, "notes_on_the_results": {"notes": ["The gradients are for atoms at rest. Vzz is the tensor's principal value of largest size. A coupling is the size of eQVzz/h, for the isotope's tabulated quadrupole moment Q (Stone, IAEA, INDC(NDS)-0833, 2021, and for Bi arXiv:2503.19488). A site's number counts its element's sites in the structure's order.", "By Löwdin's projections in the DFT code, Bi's p orbital along the axis of Vzz holds 1.10 electrons, and the two across it 1.02 each on average. These counts move charge from anions to cations, so they compare only between sites with like neighbours, and to about 0.03 electron. In our tests an imbalance of under 0.2 electron followed the gradient poorly.", "The gradient at Pt is what is left of large parts that cancel."]}, "run_times": {"this_property": ["r²SCAN+rVV10 single point with electric field gradients (9 atoms, 2,299 k-points): 1.7 min on 4 vCPUs (Intel Xeon).", "r²SCAN+rVV10 single point with electric field gradients on a coarser k-mesh as a check (9 atoms, 960 k-points): 42 s on 4 vCPUs (Intel Xeon).", "r²SCAN+rVV10 single point (9 atoms, 588 k-points): 73 s on 4 vCPUs (Intel Xeon).", "Together these used 15 vCPU-minutes."]}}